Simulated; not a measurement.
{"formula": "SrNi3Ge2", "space_group": "C2/m", "property": "Bader charges", "method": {"name": "r²SCAN, with Bader's analysis of the density", "program": "our DFT code", "known_error": "In our tests on over 100 crystals, our DFT code's and VASP's mean charges of an element differed by 0.01 e in the median, and by about 0.3 e at most, in perchlorates, where our DFT code's match a calculation with all the electrons."}, "notes": ["A Bader charge is not an oxidation state: in a salt it's usually smaller, and in an alloy it also counts how the atoms share the space.", "Our own script averages the atoms' charges, and gives any maximum of the density on a bond between two like atoms of a non-metal or metalloid to those atoms.", "Electrons between the atoms, as in an electride, count as an atom's unless the density has a maximum there."], "caution": "The crystal's structure or ground state is in some doubt; see the notes after the results.", "values": {"mean_charges_e": {"Sr": 1.35, "Ni": -0.19, "Ge": -0.39}, "mean_basin_volumes_Å3": {"Sr": 18.6, "Ni": 13.6, "Ge": 19.8}}, "structure": {"cell": {"a": 15.102, "b": 3.913, "c": 7.318, "beta": 113.74}, "sites": [["Sr", "4i", 0.1528, 0, 0.0683], ["Ni", "4i", 0.0357, 0, 0.3759], ["Ni", "4i", 0.3169, 0, 0.5584], ["Ni", "4i", 0.4155, 0, 0.3608], ["Ge", "4i", 0.1824, 0, 0.6479], ["Ge", "4i", 0.4793, 0, 0.8009]], "relaxed_in": "r²SCAN", "starting_structure": "a calculated one from the Alexandria database"}, "ground_state": {"method": "r²SCAN", "program": "our DFT code", "energy_above_hull_meV_per_atom": 52, "magnetic_order": "none"}, "notes_on_the_results": {"notes": ["The remaining notes are on the crystal's structure and ground state.", "Another structure of this formula, one from the Materials Project in space group P6_3/mmc, lies 48 meV per atom below the crystal."]}, "run_times": {"this_property": ["Our DFT code, r²SCAN single point with Bader charges (12 atoms, 480 k-points): 34 s on 16 vCPUs (Intel Xeon)."]}}